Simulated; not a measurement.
{"material": "amorphous SiO₂/largely crystalline HfO₂ with an oxide layer of 50% Cs and 50% Gd", "family": "dipole layers between amorphous silica and largely crystalline hafnia", "design": {"dopant": "Gd", "codopant": "Cs", "share": 50}, "added_cations_1e14_per_cm2": {"Cs": 3.63, "Gd": 3.63}, "method": "Learned potentials made this structure. NEP89 quenched the two films, and PET-MAD relaxed them, and then, with every mass set to 25 u, melted the middle of the stack at 5000 K, held it at 3200 K for 4.5 ps, cooled it to 1400 K in 9 ps and then to 100 K, and relaxed it. r²SCAN in VASP at 420 eV (PAW, Γ point, dipole correction) then relaxed it for up to 12 steps, towards 0.12 eV/Å. Atoms tagged 0 stayed where the potentials put them, and those tagged 2 moved as one body. A threshold shift is the vacuum step of a blank, which is the same stack with a layer of HfO₂, less this stack's. The learned potential is poor for open 4f shells, so it melted Y in place of Gd, and only the DFT relaxation tells the two apart. There Gd is trivalent, with its 4f electrons held in the core, so their levels are left out of the gap. Our DFT code has no PAW file of Eu, Gd or Yb with 4f in the core, so VASP calculated these cells. The undoped ones are our DFT code's.", "check_against_measurements": "This method missed its check: for six elements, differences between mean shifts were 0.32 V off, where 0.25 was allowed and predicting no change gives 0.44. That supports a large change's direction, and not its size. The other quantities are unchecked. No measured shift was compared for Cs. Measured with Gd alone, in other stacks: about −0.35 V from a cap of unknown dose, though +0.11 V without the gate's silicon overlayer (Caraveo-Frescas et al., Applied Physics Letters, 2012).", "limits": "There is no silicon channel, gate metal or fixed charge, and the layer was put at the interface by hand. The potentials have no explicit long-range electrostatics. PET-MAD's energies favour large dipoles more than r²SCAN's do, so it probably exaggerates differences between layers. The slab's free faces can set its gap. The melt's height is fixed by an assumed volume for each oxide, which the added thickness mostly repeats.", "note": "This is one small glass. Its step scatters from glass to glass by 0.6 to 1.2 V, depending on the layer, so only the mean of many is a prediction. A state's shares are of its weight inside VASP's PAW spheres, and another division would give other shares.", "zero_of_the_shifts": "The blank only adds HfO₂ to HfO₂, which should shift nothing, yet its vacuum step lies 0.26 ± 0.05 V from that of the stack with no layer, for an unknown cause. So the zero of these shifts is unsure by about that much, and those from the blank were mostly more negative than the measured ones.", "threshold_shift_of_all_cells_V": {"mean": -1.103, "standard_error": 0.09, "cells": 126, "mean_from_the_stack_with_no_layer": -0.842}, "r2SCAN": {"vacuum_step_hafnia_less_silica_eV": -0.71, "slab_gap_eV": 3.675, "highest_filled_state_shares": {"O": 0.95, "Si": 0.01, "Hf": 0.01, "Cs": 0.03, "Gd": 0.0}, "lowest_empty_state_shares": {"O": 0.13, "Si": 0.0, "Hf": 0.84, "Cs": 0.0, "Gd": 0.03}, "threshold_shift_V": -0.461, "largest_force_left_eV_per_angstrom": 0.24, "dopants": {"Cs": {"effective_coordination_number": 7.14, "oxygen_bond_angstrom": 3.153, "share_of_its_oxygens_on_Si": 0.64, "share_of_its_oxygens_on_Hf": 0.44}, "Gd": {"effective_coordination_number": 5.13, "oxygen_bond_angstrom": 2.274, "share_of_its_oxygens_on_Si": 0.42, "share_of_its_oxygens_on_Hf": 0.58}}, "Si_O_Si_bridges": 43, "oxygens_on_one_Si": 10, "O_O_bonds": 0}, "structure_from_the_learned_potentials": {"cell_angstrom": [10.5, 10.5, 29.0], "elements": "O O O O O Si Si O O O O O O O Si O O Si O O O Si Si Si Si O O Si O O O Si O Si O O O O O O O Si O O O Si O Si O O Si Si O O Si O Si O O Si Si O O O Si O Si O O Si O Si Hf Hf Hf Hf Hf O O O O Hf O O Hf O Hf Hf Hf O O O O Hf O Hf O O O O O O O O O O O O O O O Hf Hf O Hf O Hf O O O Hf O Hf O O O O Hf O Hf O Hf Hf Hf O O O O O O O O O Hf O Cs Gd O O Cs O O Gd O Gd O Gd O Cs Cs", "tags": "1110111100111110000111101000101100000110110110000100000100101100011000012121212121222121221112221112222122112112122122121111221111112122122122111111111111111111", "positions_angstrom": [[3.364, 1.298, 11.9], [2.122, 7.512, 10.149], [2.188, 4.872, 9.803], [6.349, 4.383, 5.493], [7.095, 8.859, 9.136], [3.91, 7.125, 12.813], [1.825, 6.056, 10.917], [2.825, 6.047, 12.183], [3.03, 7.819, 5.845], [0.044, 4.913, 8.224], [10.097, 0.384, 9.662], [7.009, 2.868, 12.39], [8.199, 9.644, 11.58], [6.609, 4.924, 11.104], [2.74, 1.174, 10.41], [4.617, 9.996, 6.014], [5.6, 1.878, 5.499], [1.66, 4.864, 8.28], [2.139, 3.711, 7.248], [0.295, 5.779, 11.378], [5.145, 7.095, 11.618], [5.878, 3.486, 11.432], [2.444, 8.774, 9.182], [7.954, 4.515, 5.757], [6.301, 6.481, 10.689], [3.749, 8.804, 8.194], [10.024, 2.492, 7.179], [2.183, 3.877, 5.627], [5.92, 2.72, 10.004], [4.959, 3.397, 7.573], [1.38, 2.034, 10.232], [7.556, 3.144, 13.948], [3.728, 3.622, 5.197], [8.817, 10.15, 5.893], [9.662, 0.844, 5.162], [1.021, 2.878, 5.031], [1.15, 9.013, 8.192], [4.465, 3.583, 12.158], [6.164, 6.52, 9.057], [2.187, 6.271, 7.685], [7.788, 7.09, 11.013], [3.449, 2.564, 13.009], [5.723, 0.973, 7.972], [9.588, 8.385, 9.625], [2.525, 10.083, 10.151], [6.803, 7.678, 8.044], [1.872, 5.429, 5.218], [10.202, 9.527, 8.676], [5.679, 7.827, 6.875], [1.985, 3.117, 13.195], [5.149, 3.364, 5.945], [10.038, 2.383, 5.551], [9.385, 9.998, 7.395], [8.171, 4.303, 7.373], [5.798, 0.552, 6.39], [3.644, 1.797, 9.243], [9.48, 3.697, 8.121], [8.848, 3.365, 5.011], [9.891, 2.329, 11.861], [4.233, 8.568, 6.68], [8.156, 8.625, 10.419], [9.347, 3.044, 9.599], [7.244, 10.468, 6.01], [8.555, 5.945, 5.241], [9.135, 7.288, 5.96], [4.54, 6.574, 14.248], [5.075, 2.248, 8.713], [8.223, 7.359, 7.319], [0.26, 7.228, 6.138], [1.817, 6.752, 6.173], [8.934, 8.699, 5.159], [10.287, 1.821, 10.395], [1.058, 1.244, 23.553], [7.584, 6.19, 18.382], [3.652, 2.994, 22.468], [9.797, 8.306, 19.669], [8.9, 6.494, 22.444], [3.805, 2.916, 20.334], [2.536, 4.743, 22.172], [5.2, 9.057, 15.876], [7.781, 4.745, 22.16], [1.944, 4.499, 17.506], [5.023, 2.998, 23.941], [7.465, 9.988, 23.978], [6.317, 1.242, 23.564], [9.328, 10.109, 20.318], [3.653, 6.496, 22.465], [8.258, 2.974, 18.016], [8.898, 9.994, 22.444], [2.209, 2.992, 23.989], [9.096, 3.012, 16.273], [7.85, 9.767, 16.199], [3.831, 3.951, 17.679], [6.318, 4.744, 23.561], [10.267, 2.994, 23.92], [1.062, 4.741, 23.555], [9.338, 1.174, 18.107], [6.495, 3.803, 14.932], [9.162, 6.449, 20.338], [5.062, 1.25, 21.982], [5.063, 8.244, 21.981], [7.466, 6.494, 23.975], [2.208, 6.494, 23.981], [4.304, 8.234, 18.175], [7.782, 8.243, 22.157], [10.31, 1.247, 21.963], [3.296, 8.548, 13.064], [9.118, 2.97, 20.189], [10.31, 8.248, 21.965], [6.349, 6.459, 16.84], [8.839, 4.177, 13.638], [6.319, 8.241, 23.559], [6.204, 10.164, 17.24], [7.466, 2.995, 23.977], [1.061, 8.245, 23.552], [1.264, 5.838, 19.028], [3.651, 9.997, 22.464], [5.022, 9.997, 23.936], [4.473, 0.938, 17.701], [2.207, 9.995, 23.985], [4.682, 7.193, 16.128], [8.75, 7.775, 18.106], [3.606, 1.118, 19.477], [0.887, 3.293, 18.902], [10.268, 6.495, 23.919], [5.022, 6.496, 23.941], [1.732, 0.806, 19.209], [5.322, 8.341, 19.921], [3.701, 6.622, 20.261], [2.546, 7.41, 18.784], [6.316, 6.574, 19.836], [10.304, 4.712, 19.859], [8.899, 2.995, 22.445], [10.427, 1.313, 19.736], [2.534, 1.246, 22.17], [10.31, 4.742, 21.967], [9.135, 4.87, 18.218], [2.537, 8.248, 22.171], [5.06, 4.749, 21.982], [1.045, 8.636, 18.91], [10.266, 10.0, 23.918], [7.781, 1.243, 22.166], [6.897, 1.644, 17.056], [8.898, 0.93, 15.962], [8.021, 1.646, 14.315], [5.866, 10.197, 13.029], [0.208, 2.932, 14.329], [1.206, 4.128, 15.838], [6.645, 4.142, 18.485], [2.511, 10.163, 15.671], [0.108, 0.859, 15.043], [4.124, 2.084, 14.41], [4.904, 4.679, 19.678], [3.896, 9.851, 20.359], [5.112, 2.824, 16.235], [2.821, 6.484, 16.998], [9.1, 4.469, 11.507], [6.579, 9.55, 19.071], [0.512, 9.423, 12.507], [8.863, 6.918, 15.097]]}, "structure_after_r2SCAN": {"cell_angstrom": [10.5, 10.5, 29.0], "elements": "O O O O O Si Si O O O O O O O Si O O Si O O O Si Si Si Si O O Si O O O Si O Si O O O O O O O Si O O O Si O Si O O Si Si O O Si O Si O O Si Si O O O Si O Si O O Si O Si Hf Hf Hf Hf Hf O O O O Hf O O Hf O Hf Hf Hf O O O O Hf O Hf O O O O O O O O O O O O O O O Hf Hf O Hf O Hf O O O Hf O Hf O O O O Hf O Hf O Hf Hf Hf O O O O O O O O O Hf O Cs Gd O O Cs O O Gd O Gd O Gd O Cs Cs", "tags": "1110111100111110000111101000101100000110110110000100000100101100011000012121212121222121221112221112222122112112122122121111221111112122122122111111111111111111", "positions_angstrom": [[3.333, 1.301, 11.819], [2.171, 7.502, 10.133], [2.221, 4.855, 9.787], [6.349, 4.383, 5.493], [7.109, 8.795, 9.204], [4.041, 7.066, 12.751], [1.899, 6.045, 10.903], [2.958, 6.009, 12.109], [3.03, 7.819, 5.845], [0.044, 4.913, 8.224], [10.031, 0.348, 9.682], [7.109, 2.793, 12.292], [8.235, 9.378, 11.701], [6.633, 4.838, 11.017], [2.702, 1.186, 10.34], [4.617, 9.996, 6.014], [5.6, 1.878, 5.499], [1.66, 4.864, 8.28], [2.139, 3.711, 7.248], [0.373, 5.815, 11.38], [5.279, 7.072, 11.564], [5.941, 3.405, 11.39], [2.445, 8.771, 9.173], [7.954, 4.515, 5.757], [6.353, 6.383, 10.602], [3.749, 8.804, 8.194], [10.024, 2.492, 7.179], [2.183, 3.877, 5.627], [5.928, 2.62, 9.982], [4.959, 3.397, 7.573], [1.338, 2.021, 10.101], [7.663, 3.036, 13.853], [3.728, 3.622, 5.197], [8.817, 10.15, 5.893], [9.662, 0.844, 5.162], [1.021, 2.878, 5.031], [1.15, 9.013, 8.192], [4.546, 3.534, 12.122], [6.176, 6.465, 8.988], [2.187, 6.271, 7.685], [7.889, 6.902, 10.893], [3.47, 2.559, 12.934], [5.723, 0.973, 7.972], [9.622, 8.346, 9.6], [2.508, 10.087, 10.124], [6.803, 7.678, 8.044], [1.872, 5.429, 5.218], [10.202, 9.527, 8.676], [5.679, 7.827, 6.875], [2.041, 3.208, 13.019], [5.149, 3.364, 5.945], [10.038, 2.383, 5.551], [9.385, 9.998, 7.395], [8.171, 4.303, 7.373], [5.798, 0.552, 6.39], [3.604, 1.798, 9.168], [9.48, 3.697, 8.121], [8.848, 3.365, 5.011], [9.929, 2.297, 11.84], [4.233, 8.568, 6.68], [8.22, 8.491, 10.438], [9.324, 3.025, 9.584], [7.244, 10.468, 6.01], [8.555, 5.945, 5.241], [9.135, 7.288, 5.96], [4.716, 6.464, 14.125], [5.053, 2.234, 8.696], [8.223, 7.359, 7.319], [0.26, 7.228, 6.138], [1.817, 6.752, 6.173], [8.934, 8.699, 5.159], [10.262, 1.798, 10.369], [1.335, 0.965, 23.35], [7.811, 5.958, 18.051], [3.93, 2.715, 22.265], [10.006, 8.039, 19.454], [9.178, 6.215, 22.242], [4.067, 2.644, 20.169], [2.814, 4.464, 21.97], [5.352, 8.887, 15.711], [8.058, 4.466, 21.957], [2.151, 4.261, 17.397], [5.301, 2.719, 23.739], [7.743, 9.71, 23.775], [6.595, 0.964, 23.361], [9.581, 9.846, 20.114], [3.931, 6.217, 22.262], [8.482, 2.739, 17.854], [9.176, 9.715, 22.241], [2.487, 2.713, 23.786], [9.262, 2.8, 16.108], [8.009, 9.562, 15.995], [4.018, 3.732, 17.591], [6.595, 4.465, 23.359], [10.545, 2.715, 23.717], [1.34, 4.463, 23.352], [9.605, 0.938, 17.878], [6.577, 3.677, 14.814], [9.421, 6.196, 20.157], [5.34, 0.971, 21.78], [5.34, 7.965, 21.778], [7.744, 6.215, 23.773], [2.486, 6.216, 23.779], [4.494, 7.981, 18.004], [8.06, 7.964, 21.954], [10.587, 0.968, 21.76], [3.439, 8.49, 13.03], [9.343, 2.699, 20.002], [10.588, 7.969, 21.762], [6.497, 6.293, 16.607], [8.898, 4.124, 13.574], [6.597, 7.963, 23.357], [6.395, 9.947, 17.078], [7.743, 2.716, 23.775], [1.339, 7.966, 23.35], [1.492, 5.593, 18.94], [3.928, 9.718, 22.262], [5.299, 9.718, 23.734], [4.696, 0.701, 17.6], [2.485, 9.716, 23.783], [4.805, 7.038, 16.021], [8.984, 7.524, 17.882], [3.827, 0.849, 19.361], [1.097, 3.038, 18.75], [10.546, 6.216, 23.716], [5.299, 6.217, 23.738], [1.966, 0.559, 19.024], [5.554, 8.061, 19.725], [3.97, 6.389, 20.081], [2.746, 7.154, 18.642], [6.606, 6.347, 19.549], [10.509, 4.467, 19.683], [9.176, 2.716, 22.242], [10.654, 1.059, 19.53], [2.812, 0.968, 21.967], [10.588, 4.464, 21.764], [9.352, 4.616, 18.049], [2.814, 7.969, 21.969], [5.338, 4.47, 21.779], [1.257, 8.384, 18.717], [10.543, 9.721, 23.716], [8.059, 0.965, 21.964], [7.119, 1.39, 16.924], [9.04, 0.73, 15.778], [8.117, 1.526, 14.186], [5.8, 10.255, 12.821], [0.292, 2.821, 14.202], [1.499, 3.755, 15.752], [6.858, 3.911, 18.18], [2.548, 10.012, 15.79], [0.225, 0.679, 14.826], [4.127, 2.007, 14.31], [5.168, 4.438, 19.48], [4.133, 9.562, 20.177], [5.27, 2.612, 16.144], [2.994, 6.245, 16.867], [9.152, 4.514, 11.468], [6.79, 9.286, 18.88], [0.68, 9.297, 12.512], [8.028, 7.244, 14.162]]}, "run_times": ["melt and quench of 2 cells with the learned potential PET-MAD, 64 runs (160 atoms): 2,176 to 5,678 s each on 4 vCPUs (AMD EPYC, Intel Xeon).", "r²SCAN relaxation in VASP, 126 runs (160 atoms): 1,190 to 7,216 s each on 16 vCPUs (AMD EPYC, Intel Xeon).", "HSE06 single point in VASP, 4 runs (160 atoms): 1,273 to 1,780 s each on 16 vCPUs (AMD EPYC, Intel Xeon)."]}